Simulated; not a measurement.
{"formula": "K2S2O6", "space_group": "P321", "property": "band gap under pressure", "method": {"name": "r²SCAN, from cells of slightly less and more volume with the shape and atoms relaxed, at 0 K", "program": "dft", "known_error": "In our tests of r²SCAN on nine mostly stiff crystals without moments, the gap's dE/d ln V was on average 1.0 eV from the measured one and its dE/dP 7 meV per GPa, though a soft crystal's error per GPa can be many times that."}, "notes": ["The remaining notes are on the crystal's structure and ground state.", "The gap in r²SCAN is typically 20 to 30% too narrow, by our tests."], "caution": "The crystal's structure or ground state is in some doubt; see the notes after the results.", "structure": {"cell": {"a": 9.763, "c": 6.31}, "sites": [["K", "3e", 0.2903, 0, 0], ["K", "3f", 0.616, 0, 0.5], ["S", "2c", 0, 0, 0.3263], ["S", "2d", "1/3", "2/3", 0.1057], ["S", "2d", "1/3", "2/3", 0.7623], ["O", "6g", 0.0259, 0.8703, 0.2658], ["O", "6g", 0.1672, 0.6011, 0.1615], ["O", "6g", 0.3015, 0.7928, 0.7018]], "relaxed_in": "r²SCAN", "starting_structure": "a calculated one from the Materials Project"}, "values": {"gap_slope_with_pressure_meV_per_GPa": 135, "gap_slope_with_log_volume_eV": -2.05, "least_direct_gap_slope_with_log_volume_eV": -2.05, "hydrostatic_bulk_modulus_GPa": 15.3}, "ground_state": {"method": "r²SCAN", "program": "dft", "energy_above_hull_meV_per_atom": 27, "band_gap_eV": 6.01, "magnetic_order": "none"}, "notes_on_the_results": {"notes": ["With 2% less and more volume (steps of 0.02 in ln V), and the shape and atoms relaxed, the pressure changes by +0.33 and −0.28 GPa, which is a bulk modulus of 15.3 GPa. Each 1% of volume changes a by 0.33% and c by 0.33%.", "The r²SCAN gap changes by +37 meV when squeezed and by −45 meV when stretched, so dE/d ln V is −2.05 eV and dE/dP is 134.5 meV per GPa.", "The gap stays direct, so the least direct gap has nearly the same slope.", "The remaining notes are on the crystal's structure and ground state.", "The crystal's relaxation moved far from the starting structure."]}, "run_times": {"this_property": ["r²SCAN relaxation in a fixed cell, 5 runs (30 atoms, 72 k-points): from 18 s (4 steps) to 69 s (7 steps) on 16 vCPUs, summing to 2.6 min.", "r²SCAN single point with band energies, 3 runs (30 atoms, 36 k-points, bands at 21 k-points): 12 to 23 s each on 16 vCPUs, summing to 49 s.", "Together these used 54 vCPU-minutes."]}}